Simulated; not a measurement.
{"formula": "Sr5Ag2O8", "space_group": "I4/mmm", "property": "band gap", "method": {"name": "HSE06, without phonons or spin–orbit coupling, but for the values that name the coupling", "program": "dft", "known_error": "In our one test on a compound with trivalent Cu, Ag or Au, the mixed-valent AgO, HSE06's gap was a few tenths of an eV narrower than the measured one, though it often overstates other metals' gaps between d levels."}, "notes": ["HSE06's band edges were sought on its k-mesh, at points where the ground state's bands lie at or near their edges, and where its own levels pointed to a narrower gap. So a place that symmetry doesn't fix is usually taken from those bands, and is only rough.", "Coordinates of k are in the reciprocal axes of the conventional cell."], "values": {"band_gap_eV": 2.32, "gap_type": "indirect, but nearly direct", "valence_top_at": "near k = (0, 0, 0.8)", "conduction_bottom_at": "zone-boundary point k = (1, 0, 0)", "least_direct_gap_eV": 2.34, "least_direct_gap_at": "zone-boundary point k = (1, 0, 0)", "band_gap_with_spin_orbit_eV": 2.3}, "structure": {"cell": {"a": 8.317, "c": 6.498}, "sites": [["Ag", "4d", 0, 0.5, 0.25], ["Sr", "2a", 0, 0, 0], ["Sr", "8h", 0.2772, 0.2772, 0], ["O", "16n", 0, 0.2573, 0.238]], "relaxed_in": "r²SCAN", "starting_structure": "a calculated one, made by putting other elements into a structure from the Materials Project or the Crystallography Open Database and relaxing it with the learned potential PET-OMat"}, "ground_state": {"method": "r²SCAN", "program": "dft", "energy_above_hull_meV_per_atom": 0, "band_gap_eV": 1.17, "magnetic_order": "none"}, "notes_on_the_results": {"notes": ["At their nearest, the two edges' k-points lie 0.19 Å⁻¹ apart.", "The gap with spin–orbit coupling is HSE06's, less the 0.02 eV that the coupling takes from the gap in r²SCAN on this structure.", "In hindsight, the test on AgO probably shows no error of HSE06's."]}, "run_times": {"this_property": ["HSE06 single point with band energies (15 atoms, 5×5×5 k-mesh, bands at 6 k-points): 54 s on 16 vCPUs (AMD EPYC).", "r²SCAN+SOC single point with band energies (15 atoms, 45 k-points, with a search for the band edges over many further k-points): 17 s on 16 vCPUs (AMD EPYC).", "Together these used 19 vCPU-minutes.", "Of these, the runs added for a study of the band edges with spin–orbit coupling (methods run: r²SCAN+SOC) used 4.5 vCPU-minutes.", "A calculation may also rest on runs that weren't added for it."]}}